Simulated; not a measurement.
{"what": "The passage of one Pb atom through monolayer 1H-WSe₂ with a vacancy of one W and all its six Se neighbours.", "series": ["Metals through monolayer 1H-WSe₂ with a vacancy of one W and all its six Se neighbours (the metal changes)", "Pb through openings in monolayer 1H-WSe₂ (the opening changes)"], "method": "Plane-wave PAW DFT in our DFT code, with a smooth cutoff about 450 eV, Gaussian smearing of 0.01 eV, a dipole correction and a search for lower electronic states at each minimum and top. Structures, and every value that names no other method, are from r²SCAN+rVV10 on Γ alone, at its own lattice constant. The values of HSE06+rVV10, rev-vdW-DF2, RPBE are single points at those structures, and not their own minima or saddles. HSE06's rVV10 has our DFT code's own fitted damping. RPBE has no dispersion. Each value under energies includes the change that r²SCAN+rVV10 gave on a Γ-centred 3×3 k-mesh. The periodic cell is neutral, with one guest, and the sheet free-standing, with no substrate, metal film or field. Energies are static, with no zero-point or thermal terms, and with collinear spin and no spin–orbit coupling.", "search": "The learned potential PET-MAD-S 1.6 proposed the structures: it dropped the atom on up to ten spots of each face (or of one, where they're alike) and put it at 16 random places in the sheet, all within 3.9 Å of the defect's middle. The minima and tops given here were then relaxed in r²SCAN+rVV10, with every atom free and the cell fixed, the tops by a climbing elastic band. The atom was also dropped into the widest channel in r²SCAN+rVV10 itself. The path is the lowest over all those hops, which may be joined through copies by symmetry. Hops that looked far lower than the highest weren't climbed. No path was tried on which the atom stays behind in place of one of the sheet's, so a lower route may exist.", "lab_check": "The barriers are unchecked, as we found no measured one for a metal's passage through a known opening. Against related measurements, mostly on supported sheets or bulk crystals, r²SCAN+rVV10 missed two of our marks. Taking a top under the free atom's energy plus 0.3 eV as passable, it gave 4 of 5 reported outcomes (3 of them inferred with DFT's help), but not the only one that was blocked, Au at bilayer silica. For K on graphene it gave a binding 46% (0.46 eV) stronger, and a height just over 7% lower, than those on graphite, against marks of 25% and 7%. It met our marks on 6 bond lengths in graphene's holes (1.2% off on average; 4 are EXAFS fits of N-doped carbon powders) and on adatoms' sites and magnetism (5 of 6 right, but not Co's site).", "known_errors": "The search can miss a lower path or minimum. A second one, with other random starts and twice the effort, moved 5 of 58 random cases' barriers by over 0.1 eV: one down by 0.4 eV (53%), and four up by 8 to 14%. Another learned potential led DFT to a barrier over 0.1 eV lower in 2 of 27 (by 4 to 5%), and to such a deeper minimum in 1 of 28 (by 7% of its binding). Cells about twice as large moved 10 barriers by 0.05 eV on average (1.5% of their mean, but 45% of the smallest), and their binding energies by up to 7%, though the cases that depend most on the k-mesh weren't among them. In 4 cases VASP, on the same structures, differed by up to 0.02 eV in the barrier (at most 8%) and up to 0.13 eV in the binding energy (29% of that one).", "definitions": "A minimum counts if the guest has pulled none of the sheet's atoms from its place and lies within 4.7 Å of the defect's axis, or else only where no other was found. A landing is the lowest such one that an atom dropped from that side relaxed into, which can lie within the sheet, or at which the proposed paths stopped at over 2.2 Å from the middle on that side, if the way from there has the same top. A barrier is the path's top over that landing, so it leaves out the energy to get away again afterwards. The binding energy is the free atom's and the empty sheet's, less that of the deepest minimum that counts, which needn't lie on the path. A height is over the sheet's middle plane, as that lies about the atom. The solid metal is fcc Pb.", "empty_sheet": {"cell": "W26Se48", "unstrained_lattice_constant_A": 3.299, "faces_are_alike": true, "widest_straight_channel_radius_to_the_nuclei_A": 3.27, "cell_moment_muB": {"r²SCAN+rVV10": 0.0, "HSE06+rVV10": 0.0, "rev-vdW-DF2": 0.0, "RPBE": 0.0}, "highest_filled_and_lowest_empty_level_from_the_upper_vacuum_eV": {"r²SCAN+rVV10": [-5.24, -4.92], "HSE06+rVV10": [-5.53, -4.79]}, "about": "This is the lowest form that was found from starts near the plain cut. One whose atoms have hopped to other sites could be lower.", "largest_move_as_the_opening_relaxed_A": 0.46}, "free_atom_moment_muB": {"r²SCAN+rVV10": 2.0, "HSE06+rVV10": 2.0, "rev-vdW-DF2": 2.0, "RPBE": 2.0}, "outcome": "From above the atom relaxes as far as it does from below, so no barrier was found on the way in. What holds it back is the depth of its minimum. In r²SCAN+rVV10 the opening holds the atom 5.4 eV more tightly than the perfect sheet does, so getting away costs more than passing.", "energies": {"barrier_from_above_eV": {"r²SCAN+rVV10": 0.0}, "binding_energy_eV": {"r²SCAN+rVV10": 6.35, "HSE06+rVV10": 6.7, "rev-vdW-DF2": 6.22, "RPBE": 5.39}, "deepest_minimum_over_the_solid_metal_eV": {"r²SCAN+rVV10": -3.25}, "deepest_minimum_over_an_adatom_on_the_perfect_sheet_eV": {"r²SCAN+rVV10": -5.43, "HSE06+rVV10": -5.76, "rev-vdW-DF2": -5.28, "RPBE": -4.97}}, "agreement": {"binding_energy": "The 4 functionals span 1.31 eV (21% of r²SCAN+rVV10's value), and agree on the sign."}, "landing_from_above": {"height_A": -0.0, "nearest_neighbours_A": {"W": [3.09, 3.09, 3.09, 3.09, 3.1, 3.1]}, "guest_hirshfeld_moment_muB": 0.02, "guest_bader_charge_e": -0.14, "largest_move_of_a_sheet_atom_A": 0.25, "cell_moment_muB": {"r²SCAN+rVV10": 2.0, "HSE06+rVV10": 2.0, "rev-vdW-DF2": 2.0, "RPBE": 2.0}, "highest_filled_and_lowest_empty_level_from_the_upper_vacuum_eV": {"r²SCAN+rVV10": [-5.29, -4.97], "HSE06+rVV10": [-5.54, -4.88]}}, "structures": {"about": "Cartesian positions in Å, from r²SCAN+rVV10, of the guest and of 24 of the sheet's atoms about its way.", "cell": [[14.846, 8.572, 0.0], [-14.846, 8.572, 0.0], [0.0, 0.0, 17.0]], "empty": ["W 3.24 -0.38 0.00", "Se 4.90 -1.01 1.70", "Se 4.90 -1.01 -1.70", "Se -2.94 1.70 1.58", "Se -2.94 1.70 -1.58", "W -1.34 2.98 0.00", "Se -1.60 4.74 1.70", "Se -1.60 4.74 -1.70", "W 1.35 2.98 0.00", "Se 2.91 1.67 1.58", "Se 2.91 1.67 -1.58", "Se 1.60 4.74 1.71", "Se 1.60 4.74 -1.71", "W -1.91 -2.66 0.00", "Se 0.01 -3.35 1.58", "Se 0.01 -3.35 -1.58", "W 1.95 -2.62 0.00", "Se 3.32 -3.74 1.70", "Se 3.32 -3.74 -1.70", "Se -3.31 -3.75 1.71", "Se -3.31 -3.75 -1.71", "Se -4.90 -0.99 1.70", "Se -4.90 -0.99 -1.70", "W -3.25 -0.33 0.00"], "landing_from_above": ["Pb 0.00 0.00 0.00", "W 3.09 -0.18 0.00", "Se 4.82 -0.94 1.66", "Se 4.82 -0.94 -1.66", "Se -3.06 1.77 1.63", "Se -3.06 1.77 -1.64", "W -1.39 2.77 0.00", "Se -1.60 4.64 1.66", "Se -1.60 4.64 -1.66", "W 1.39 2.77 0.00", "Se 3.06 1.77 1.64", "Se 3.06 1.77 -1.64", "Se 1.60 4.64 1.66", "Se 1.60 4.64 -1.66", "W -1.70 -2.58 0.00", "Se 0.00 -3.53 1.64", "Se 0.00 -3.53 -1.64", "W 1.70 -2.58 0.00", "Se 3.22 -3.70 1.66", "Se 3.22 -3.70 -1.66", "Se -3.22 -3.70 1.66", "Se -3.22 -3.70 -1.66", "Se -4.82 -0.94 1.66", "Se -4.82 -0.94 -1.66", "W -3.09 -0.18 0.00"]}, "run_times": ["relaxation with r²SCAN+rVV10 in our DFT code (3 atoms): 8 s on 8 vCPUs (AMD EPYC).", "starting structures, relaxed by the learned potential PET-MAD-S 1.6 (74 atoms): 56 s on 4 vCPUs (AMD EPYC).", "r²SCAN+rVV10 relaxations in our DFT code, with searches for lower electronic states, 22 runs (74 to 75 atoms): 370 to 3,829 s each on 16 vCPUs (AMD EPYC, Intel Xeon).", "a search for resting places and paths, by the learned potential PET-MAD-S 1.6 (75 atoms): 220 s on 8 vCPUs (AMD EPYC).", "single points in our DFT code, with searches for lower electronic states, by r²SCAN+rVV10, rev-vdW-DF2, RPBE, 3 runs (1 to 75 atoms): 247 to 4,533 s each on 16 vCPUs (AMD EPYC, Intel Xeon).", "HSE06+rVV10 single point in our DFT code, started from r²SCAN+rVV10's, with searches for lower electronic states (75 atoms): 94 s on one H100.", "HSE06+rVV10 single point in our DFT code, started from r²SCAN+rVV10's, with searches for lower electronic states, 2 runs (1 to 74 atoms): 20 to 120 s each on one H200.", "r²SCAN+rVV10 relaxation of the solid metal in our DFT code (1 atoms): 16 s on 8 vCPUs (AMD EPYC)."]}